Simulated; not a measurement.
{"formula": "InPO4·H2O", "space_group": "P-1", "property": "Seebeck coefficient against doping and temperature", "of": {"carriers": "holes"}, "method": {"name": "Boltzmann equation at a constant relaxation time, on HSE06's bands with spin–orbit coupling, as our own script fitted them to its levels and r²SCAN's", "program": "The DFT code and BoltzTraP2 26.3.1", "known_error": "In our only tests with gaps over 1 eV in r²SCAN, on three oxides and TiCoSb, whose gaps reach 2.2 eV, it fell short of all 14 measured coefficients, typically by a third."}, "notes": ["BoltzTraP2 interpolated the bands from 336 k-points that symmetry leaves distinct, and misses further points near the edges by about 1 meV.", "Each mass is that of one parabolic band with as many holes and the same conductivity or Seebeck coefficient.", "The values without an axis are for grains of all orientations side by side. In so low a symmetry the axes are the conductivity's principal ones, which are found anew at each doping and temperature.", "While one sign of carrier conducts, the coefficient depends on how the relaxation time changes with energy, and not on its length. The second set of values has scattering in proportion to the density of states, which in doped crystals missed measurements by more, nearly always falling short, and sometimes had the wrong sign.", "Doping only moves the Fermi level in the static crystal's bands, which is crude at 10²¹ per cm³. Phonon drag and polarons are left out, and whether the crystal can be so doped or so heated isn't calculated.", "The remaining notes are on the crystal's structure and ground state.", "The gap in r²SCAN is typically 20 to 30% too narrow, by our tests."], "caution": "Some of these results are doubtful; see the notes after them.", "structure": {"cell": {"a": 5.453, "b": 5.531, "c": 6.563, "alpha": 97.44, "beta": 94.6, "gamma": 107.34}, "sites": [["In", "2i", 0.1404, 0.232, 0.2204], ["H", "2i", 0.4072, 0.8532, 0.2537], ["H", "2i", 0.4161, 0.8735, 0.7868], ["P", "2i", 0.2316, 0.3762, 0.7447], ["O", "2i", 0.0839, 0.271, 0.5307], ["O", "2i", 0.1392, 0.1604, 0.8816], ["O", "2i", 0.1714, 0.618, 0.8413], ["O", "2i", 0.4232, 0.0365, 0.2651], ["O", "2i", 0.4733, 0.5645, 0.2507]], "relaxed_in": "r²SCAN", "starting_structure": "a measured one from the Crystallography Open Database"}, "values": {"net_doping_per_cm3": [1e+18, 1e+19, 1e+20, 1e+21], "seebeck_coefficient_microvolt_per_K": {"300 K": [728, 530, 334, 150], "600 K": [796, 597, 399, 202], "900 K": [834, 636, 438, 240]}, "seebeck_coefficient_with_scattering_by_density_of_states_microvolt_per_K": {"300 K": [642, 444, 251, 89], "600 K": [744, 546, 349, 159], "900 K": [797, 598, 400, 206]}, "seebeck_coefficient_by_axis_microvolt_per_K": {"best conducting": {"300 K": [737, 539, 342, 154], "600 K": [798, 600, 401, 203], "900 K": [834, 636, 438, 240]}, "second": {"300 K": [712, 514, 318, 135], "600 K": [785, 586, 388, 193], "900 K": [827, 628, 430, 233]}, "third": {"300 K": [730, 532, 339, 175], "600 K": [814, 615, 417, 220], "900 K": [852, 654, 456, 258]}}, "conductivity_over_relaxation_time_1e18_per_ohm_m_s": {"300 K": [0.0054, 0.054, 0.53, 4.7], "600 K": [0.0034, 0.034, 0.34, 3.1], "900 K": [0.0024, 0.024, 0.24, 2.2]}, "conductivity_over_relaxation_time_by_axis_1e18_per_ohm_m_s": {"best conducting": {"300 K": [0.0089, 0.089, 0.88, 8.1], "600 K": [0.0059, 0.059, 0.58, 5.4], "900 K": [0.0042, 0.042, 0.41, 3.9]}, "second": {"300 K": [0.0056, 0.056, 0.55, 4.5], "600 K": [0.0032, 0.032, 0.31, 2.8], "900 K": [0.0022, 0.021, 0.21, 2.0]}, "third": {"300 K": [0.0017, 0.017, 0.17, 1.5], "600 K": [0.0012, 0.012, 0.12, 1.1], "900 K": [0.00093, 0.0093, 0.093, 0.88]}}, "fermi_level_below_the_valence_band_top_eV": {"300 K": [-0.15, -0.09, -0.03, 0.04], "600 K": [-0.37, -0.26, -0.14, -0.01], "900 K": [-0.62, -0.44, -0.26, -0.07]}, "conductivity_mass_in_electron_masses": {"300 K": [5.2, 5.2, 5.3, 6.0], "600 K": [8.2, 8.2, 8.3, 9.1], "900 K": [12, 12, 12, 13]}, "seebeck_mass_in_electron_masses": {"300 K": [6.1, 6.1, 6.2, 6.1], "600 K": [5.2, 5.2, 5.2, 4.9], "900 K": [4.7, 4.7, 4.7, 4.5]}, "highest_power_factor_over_relaxation_time_1e10_W_per_m_K2_s": {"300 K": 11, "600 K": 13, "900 K": 13}, "doping_at_that_power_factor_per_cm3": {"300 K": 8e+20, "600 K": 1e+21, "900 K": 1e+21}, "seebeck_coefficient_at_that_power_factor_microvolt_per_K": {"300 K": 170, "600 K": 202, "900 K": 240}, "gap_of_these_bands_eV": 5.53}, "ground_state": {"method": "r²SCAN", "program": "dft", "energy_above_hull_meV_per_atom": 0, "magnetic_order": "none"}, "notes_on_the_results": {"notes": ["The holes are so heavy that they may hop rather than move in bands, which the calculation assumes.", "The bands are r²SCAN's, corrected by a fit to HSE06's own levels at 45 k-points. Near the edges the fit misses a point that is left out of it by about 3 meV, on average.", "The bands have a gap of 5.53 eV, against a gap of 4.36 eV in r²SCAN with spin–orbit coupling.", "Within 0.3 eV of their top, the valence bands have maxima at the zone-boundary point k = (0.5, 0, −0.5) (one valley), at a point near k = (0.49, −0.07, 0.25) (2 valleys, 0.20 eV lower), at the zone-boundary point k = (0.5, 0, 0) (one valley, 0.28 eV lower) and at the zone-boundary point k = (0.5, 0, −0.5) (one valley, 0.29 eV lower). Here k is in the reciprocal axes of the conventional cell. Valleys with a barrier of under 15 meV between them count as one.", "The highest power factor is sought among the dopings of 10¹⁷ to 10²¹ per cm³ that give the coefficient the carriers' own sign, and leave the Fermi level within 0.5 eV of the gap. At 600 and 900 K it is still rising at one of those limits."]}, "run_times": {"this_property": ["r²SCAN+SOC single point with band energies, 5 runs (18 atoms, 60 k-points): from 16 s (bands at 14 k-points) to 43 s (bands at 110 k-points) on 16 vCPUs (Intel Xeon), summing to 2.5 min.", "Gaussian-process model of a hybrid's correction to the bands, 3 runs: 2 s each on 4 vCPUs (AMD EPYC), summing to 6 s.", "HSE06+SOC single point with band energies, 2 runs (18 atoms, 3×3×3 k-mesh, light settings): 98 s (bands at 18 k-points) and 98 s (bands at 13 k-points) on 16 vCPUs (Intel Xeon).", "BoltzTraP2, band interpolation and Boltzmann transport (18 atoms, 8 bands, 336 irreducible k-points): 6 s on 4 vCPUs (AMD EPYC).", "BoltzTraP2, band interpolation and search for valleys (18 atoms, 8 bands, 336 irreducible k-points): 4 s on 4 vCPUs (AMD EPYC).", "Together these used 93 vCPU-minutes."]}}